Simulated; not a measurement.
{"formula": "SrAl2Te4", "space_group": "I4/m", "property": "spin–orbit splittings at the band edges", "method": {"name": "r²SCAN with spin–orbit coupling", "program": "dft", "known_error": "In our tests on 11 semiconductors with no atom heavier than tellurium, r²SCAN's split-off energies were typically 5% under the measured ones (in Carrier and Wei, arXiv:cond-mat/0403409), while its gaps are usually too narrow, and its spin splittings have had only one test against measurement (Sakano et al., arXiv:1205.3005)."}, "notes": ["The bands, and so the gap, were made self-consistent with spin–orbit coupling, with no atom moved.", "The crystal has an inversion, which with time reversal keeps every level twofold, so no band's spins are split.", "Coordinates of k are in the reciprocal axes of the conventional cell.", "The remaining notes are on the crystal's structure and ground state.", "The gap in r²SCAN+rVV10 is typically 20 to 30% too narrow, by our tests.", "With spin–orbit coupling a gap in r²SCAN+rVV10 is usually too narrow, so it needn't be nearer the real one than the gap without."], "caution": "The crystal's structure or ground state is in some doubt; see the notes after the results.", "structure": {"cell": {"a": 8.485, "c": 6.62}, "sites": [["Sr", "2a", 0, 0, 0], ["Al", "4d", 0, 0.5, 0.25], ["Te", "8h", 0.1869, 0.3479, 0]], "relaxed_in": "r²SCAN+rVV10", "starting_structure": "a calculated one from the Alexandria database"}, "values": {"r²SCAN_gap_without_the_coupling_eV": 2.02, "r²SCAN_gap_with_the_coupling_eV": 1.82, "valence_top_at": "Γ", "conduction_bottom_at": "near k = (0.99, 0, 0)", "valence_spin_splitting_meV": 0, "valence_spin_splitting_coefficient_α_eV_Å": 0, "conduction_spin_splitting_meV": 0, "conduction_spin_splitting_coefficient_α_eV_Å": 0}, "ground_state": {"method": "r²SCAN+rVV10", "program": "dft", "energy_above_hull_meV_per_atom": 80, "magnetic_order": "none"}, "notes_on_the_results": {"notes": ["Without the coupling, the valence edge at Γ has three levels within 241 meV. With it, the second pair of levels there lies 179 meV lower than the first, and the third 942 meV lower. The closest fit to one threefold level has a split-off energy of 832 meV. That doesn't count as a value, since without the coupling another level lies 799 meV lower, and the coupling here may be strong enough to mingle the two.", "Without the coupling, the conduction edge isn't a threefold level that lies clear of the other bands, so it gets no split-off energy.", "The remaining notes are on the crystal's structure and ground state.", "The crystal lies 80 meV per atom above another structure of this formula, one built by analogy with a form of BaAl₂Te₄, in space group P4/nbm."]}, "run_times": {"this_property": ["r²SCAN single point, 2 runs (7 atoms): 5 s (45 k-points) and 11 s (192 k-points) on 4 vCPUs (Intel Xeon).", "r²SCAN single point with band energies, 2 runs (7 atoms, 45 k-points): 6 s (bands at 6 k-points) and 13 s (bands at 42 k-points) on 4 vCPUs (Intel Xeon).", "r²SCAN+SOC single point with band energies (7 atoms, 45 k-points, with a search for the band edges over many further k-points): 18 s on 16 vCPUs (AMD EPYC).", "Together these used 7.1 vCPU-minutes."]}}